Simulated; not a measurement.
{"material": "amorphous Ca₀.₇Si₀.₃O₀.₉₅N₀.₂₄ on GaN", "family": "amorphous insulators on GaN and silicon carbide", "design": {"channel": "GaN", "host": "Ca", "guest": "Si", "share": 0.3, "nitrogen": 0.2}, "what": "one periodic stack of amorphous Ca₀.₇Si₀.₃O₀.₉₅N₀.₂₄ and GaN(0001), with two interfaces", "formula": "Ca40Ga120H18N136O59Si17", "method": "Quenched from the melt with the learned potential PET-MAD, and partly relaxed in r²SCAN with the channel's inner planes held. The barriers use this stack's line-up, HSE06 edges for the channel, and dielectric-dependent PBE0 edges for the vibrating glass. The channel is two mirrored halves, whose backs are capped with hydrogen and face each other across a gap.", "check_against_measurements": {"summary": "Barriers for holes were compared with 18 photoemission values from three groups, mostly of simple oxides on GaN. A change of insulator within one group's values was 0.63 eV off, against 1.03 eV for predicting no change, but among the metal oxides alone it was hardly better than predicting no change. Barriers for electrons failed the same check (1.6 eV off, no better than no change), and oxynitrides, the interface's own dipole and the other properties are unchecked.", "properties": {"barrier for holes": {"bar": "missed, with an error in a change of 0.63 eV, where 0.5 was allowed and predicting no change gives 1.03", "least_change_taken_as_resolved": "0.65 eV"}}, "failed": {"barrier for electrons": "an error in a change of 1.63 eV, against a bar of 0.50 and 1.60 for predicting no change"}}, "known_limit": "Against 12 measured cases on GaN and SiC, ten of this method's conduction edges were within about 0.8 eV, as often high as low. MgO's was about 3 eV too low, and that of an oxide of Al and Ti 1.5 eV too high. So a change in the barrier for electrons between insulators was no better than predicting none.", "caveats": ["By our own rule, a cell is partly crystallised if its cations' strongest Bragg peak is over half a perfect crystal's. Glassy ones have 0.15 to 0.4 of it, and some lie between.", "The hybrid's gaps of these glasses can miss those of real films by about 2 eV either way. Silica's is 9.9 eV against a measured 8.9 (Afanas'ev and Stesmans, 2000), and MgO's barriers on GaN are 2.3 eV for holes and 0.1 for electrons, against a measured 1.2 and 2.8 (Supardan and colleagues, 2019)."], "quench_ps": 13.8, "partly_crystallised": false, "strongest_bragg_peak_of_the_cations": 0.225, "barriers_ev": {"electrons": 2.635, "holes": -0.979}, "r2scan_gap_at_one_k_point_ev": 0.153, "largest_force_left_ev_angstrom": 0.277, "structure_from_learned_potential": {"lattice_angstrom": [[9.567, 5.524, 0.0], [-9.567, 5.524, 0.0], [0.0, 0.0, 50.211]], "sites_fractional": [["Ga", 0.9938, 0.504, 0.5598], ["Ga", 0.1665, 0.829, 0.5571], ["Ga", 0.0025, 0.9983, 0.5595], ["Ga", 0.1685, 0.329, 0.5479], ["Ga", 0.3338, 0.6574, 0.5599], ["Ga", 0.3331, 0.1598, 0.5562], ["Ga", 0.5024, 0.496, 0.5554], ["Ga", 0.6731, 0.8322, 0.559], ["Ga", 0.4973, 0.9915, 0.5615], ["Ga", 0.6624, 0.3289, 0.5616], ["Ga", 0.8334, 0.6679, 0.5623], ["Ga", 0.8286, 0.1597, 0.5613], ["N", 0.1688, 0.6614, 0.5469], ["N", 0.3357, 0.9931, 0.5451], ["N", 0.1661, 0.1611, 0.5445], ["N", 0.3347, 0.4977, 0.5441], ["N", 0.5006, 0.8257, 0.5478], ["N", 0.4988, 0.327, 0.5453], ["N", 0.6693, 0.6657, 0.5458], ["N", 0.8373, 0.0011, 0.5461], ["N", 0.6641, 0.1619, 0.5477], ["N", 0.8272, 0.4986, 0.5472], ["N", 0.9992, 0.8297, 0.5457], ["N", 0.0002, 0.3332, 0.5475], ["Ga", 0.1671, 0.6658, 0.5074], ["Ga", 0.3344, 0.9982, 0.5067], ["Ga", 0.166, 0.1623, 0.5053], ["Ga", 0.3363, 0.5032, 0.5052], ["Ga", 0.5007, 0.8332, 0.508], ["Ga", 0.5009, 0.3321, 0.5067], ["Ga", 0.6691, 0.6682, 0.5071], ["Ga", 0.8341, 0.0006, 0.5074], ["Ga", 0.6656, 0.166, 0.5083], ["Ga", 0.8313, 0.5004, 0.508], ["Ga", 0.9988, 0.8319, 0.5073], ["Ga", 0.9958, 0.3332, 0.5067], ["N", 0.0, 0.5, 0.4943], ["N", 0.1667, 0.8333, 0.4943], ["N", 0.0, 0.0, 0.4943], ["N", 0.1667, 0.3333, 0.4943], ["N", 0.3333, 0.6667, 0.4943], ["N", 0.3333, 0.1667, 0.4943], ["N", 0.5, 0.5, 0.4943], ["N", 0.6667, 0.8333, 0.4943], ["N", 0.5, 0.0, 0.4943], ["N", 0.6667, 0.3333, 0.4943], ["N", 0.8333, 0.6667, 0.4943], ["N", 0.8333, 0.1667, 0.4943], ["Ga", 0.0, 0.5, 0.4553], ["Ga", 0.1667, 0.8333, 0.4553], ["Ga", 0.0, 0.0, 0.4553], ["Ga", 0.1667, 0.3333, 0.4553], ["Ga", 0.3333, 0.6667, 0.4553], ["Ga", 0.3333, 0.1667, 0.4553], ["Ga", 0.5, 0.5, 0.4553], ["Ga", 0.6667, 0.8333, 0.4553], ["Ga", 0.5, 0.0, 0.4553], ["Ga", 0.6667, 0.3333, 0.4553], ["Ga", 0.8333, 0.6667, 0.4553], ["Ga", 0.8333, 0.1667, 0.4553], ["N", 0.1667, 0.6667, 0.4426], ["N", 0.3333, 1.0, 0.4426], ["N", 0.1667, 0.1667, 0.4426], ["N", 0.3333, 0.5, 0.4426], ["N", 0.5, 0.8333, 0.4426], ["N", 0.5, 0.3333, 0.4426], ["N", 0.6667, 0.6667, 0.4426], ["N", 0.8333, 1.0, 0.4426], ["N", 0.6667, 0.1667, 0.4426], ["N", 0.8333, 0.5, 0.4426], ["N", 0.0, 0.8333, 0.4426], ["N", 1.0, 0.3333, 0.4426], ["Ga", 0.1667, 0.6667, 0.4036], ["Ga", 0.3333, 1.0, 0.4036], ["Ga", 0.1667, 0.1667, 0.4036], ["Ga", 0.3333, 0.5, 0.4036], ["Ga", 0.5, 0.8333, 0.4036], ["Ga", 0.5, 0.3333, 0.4036], ["Ga", 0.6667, 0.6667, 0.4036], ["Ga", 0.8333, 1.0, 0.4036], ["Ga", 0.6667, 0.1667, 0.4036], ["Ga", 0.8333, 0.5, 0.4036], ["Ga", 0.0, 0.8333, 0.4036], ["Ga", 1.0, 0.3333, 0.4036], ["N", 0.0, 0.5, 0.3909], ["N", 0.1667, 0.8333, 0.3909], ["N", 0.0, 0.0, 0.3909], ["N", 0.1667, 0.3333, 0.3909], ["N", 0.3333, 0.6667, 0.3909], ["N", 0.3333, 0.1667, 0.3909], ["N", 0.5, 0.5, 0.3909], ["N", 0.6667, 0.8333, 0.3909], ["N", 0.5, 0.0, 0.3909], ["N", 0.6667, 0.3333, 0.3909], ["N", 0.8333, 0.6667, 0.3909], ["N", 0.8333, 0.1667, 0.3909], ["Ga", 0.0, 0.5, 0.3519], ["Ga", 0.1667, 0.8333, 0.3519], ["Ga", 0.0, 0.0, 0.3519], ["Ga", 0.1667, 0.3333, 0.3519], ["Ga", 0.3333, 0.6667, 0.3519], ["Ga", 0.3333, 0.1667, 0.3519], ["Ga", 0.5, 0.5, 0.3519], ["Ga", 0.6667, 0.8333, 0.3519], ["Ga", 0.5, 0.0, 0.3519], ["Ga", 0.6667, 0.3333, 0.3519], ["Ga", 0.8333, 0.6667, 0.3519], ["Ga", 0.8333, 0.1667, 0.3519], ["N", 0.1667, 0.6667, 0.3391], ["N", 0.3333, 1.0, 0.3391], ["N", 0.1667, 0.1667, 0.3391], ["N", 0.3333, 0.5, 0.3391], ["N", 0.5, 0.8333, 0.3391], ["N", 0.5, 0.3333, 0.3391], ["N", 0.6667, 0.6667, 0.3391], ["N", 0.8333, 1.0, 0.3391], ["N", 0.6667, 0.1667, 0.3391], ["N", 0.8333, 0.5, 0.3391], ["N", 0.0, 0.8333, 0.3391], ["N", 1.0, 0.3333, 0.3391], ["H", 0.3333, 1.0, 0.3188], ["H", 0.1667, 0.1667, 0.3188], ["H", 0.3333, 0.5, 0.3188], ["H", 0.5, 0.8333, 0.3188], ["H", 0.6667, 0.6667, 0.3188], ["H", 0.6667, 0.1667, 0.3188], ["H", 0.8333, 0.5, 0.3188], ["H", 0.0, 0.8333, 0.3188], ["H", 1.0, 0.3333, 0.3188], ["Ga", 0.0029, 0.5039, 0.999], ["Ga", 0.1711, 0.8401, 0.9974], ["Ga", 0.0023, 0.0004, 0.0051], ["Ga", 0.1581, 0.3292, 0.9981], ["Ga", 0.333, 0.6671, 0.0066], ["Ga", 0.3432, 0.1684, 0.9955], ["Ga", 0.4978, 0.5039, 0.9984], ["Ga", 0.6736, 0.836, 0.9986], ["Ga", 0.5038, 0.0004, 0.9987], ["Ga", 0.6691, 0.3375, 0.0081], ["Ga", 0.8234, 0.6613, 0.9964], ["Ga", 0.8374, 0.172, 0.0079], ["N", 0.1682, 0.6728, 0.013], ["N", 0.339, 0.0042, 0.0119], ["N", 0.1733, 0.1671, 0.0114], ["N", 0.3269, 0.4955, 0.0126], ["N", 0.5047, 0.8334, 0.0125], ["N", 0.5005, 0.3368, 0.0125], ["N", 0.6646, 0.6668, 0.0126], ["N", 0.8373, 0.005, 0.0143], ["N", 0.6683, 0.1686, 0.0141], ["N", 0.8369, 0.5044, 0.0132], ["N", 0.995, 0.8285, 0.0112], ["N", 0.0014, 0.3389, 0.0142], ["Ga", 0.1658, 0.6682, 0.0521], ["Ga", 0.3335, 0.0008, 0.0506], ["Ga", 0.1696, 0.168, 0.0513], ["Ga", 0.333, 0.4982, 0.052], ["Ga", 0.5022, 0.8347, 0.052], ["Ga", 0.4972, 0.3334, 0.052], ["Ga", 0.6668, 0.6662, 0.051], ["Ga", 0.833, 0.9985, 0.0534], ["Ga", 0.665, 0.1653, 0.0537], ["Ga", 0.8361, 0.5032, 0.0523], ["Ga", 0.9993, 0.8306, 0.0512], ["Ga", 0.0027, 0.3364, 0.0528], ["N", 0.0, 0.5, 0.0645], ["N", 0.1667, 0.8333, 0.0645], ["N", 0.0, 0.0, 0.0645], ["N", 0.1667, 0.3333, 0.0645], ["N", 0.3333, 0.6667, 0.0645], ["N", 0.3333, 0.1667, 0.0645], ["N", 0.5, 0.5, 0.0645], ["N", 0.6667, 0.8333, 0.0645], ["N", 0.5, 0.0, 0.0645], ["N", 0.6667, 0.3333, 0.0645], ["N", 0.8333, 0.6667, 0.0645], ["N", 0.8333, 0.1667, 0.0645], ["Ga", 0.0, 0.5, 0.1034], ["Ga", 0.1667, 0.8333, 0.1034], ["Ga", 0.0, 0.0, 0.1034], ["Ga", 0.1667, 0.3333, 0.1034], ["Ga", 0.3333, 0.6667, 0.1034], ["Ga", 0.3333, 0.1667, 0.1034], ["Ga", 0.5, 0.5, 0.1034], ["Ga", 0.6667, 0.8333, 0.1034], ["Ga", 0.5, 0.0, 0.1034], ["Ga", 0.6667, 0.3333, 0.1034], ["Ga", 0.8333, 0.6667, 0.1034], ["Ga", 0.8333, 0.1667, 0.1034], ["N", 0.1667, 0.6667, 0.1162], ["N", 0.3333, 1.0, 0.1162], ["N", 0.1667, 0.1667, 0.1162], ["N", 0.3333, 0.5, 0.1162], ["N", 0.5, 0.8333, 0.1162], ["N", 0.5, 0.3333, 0.1162], ["N", 0.6667, 0.6667, 0.1162], ["N", 0.8333, 1.0, 0.1162], ["N", 0.6667, 0.1667, 0.1162], ["N", 0.8333, 0.5, 0.1162], ["N", 0.0, 0.8333, 0.1162], ["N", 1.0, 0.3333, 0.1162], ["Ga", 0.1667, 0.6667, 0.1552], ["Ga", 0.3333, 1.0, 0.1552], ["Ga", 0.1667, 0.1667, 0.1552], ["Ga", 0.3333, 0.5, 0.1552], ["Ga", 0.5, 0.8333, 0.1552], ["Ga", 0.5, 0.3333, 0.1552], ["Ga", 0.6667, 0.6667, 0.1552], ["Ga", 0.8333, 1.0, 0.1552], ["Ga", 0.6667, 0.1667, 0.1552], ["Ga", 0.8333, 0.5, 0.1552], ["Ga", 0.0, 0.8333, 0.1552], ["Ga", 1.0, 0.3333, 0.1552], ["N", 0.0, 0.5, 0.1679], ["N", 0.1667, 0.8333, 0.1679], ["N", 0.0, 0.0, 0.1679], ["N", 0.1667, 0.3333, 0.1679], ["N", 0.3333, 0.6667, 0.1679], ["N", 0.3333, 0.1667, 0.1679], ["N", 0.5, 0.5, 0.1679], ["N", 0.6667, 0.8333, 0.1679], ["N", 0.5, 0.0, 0.1679], ["N", 0.6667, 0.3333, 0.1679], ["N", 0.8333, 0.6667, 0.1679], ["N", 0.8333, 0.1667, 0.1679], ["Ga", 0.0, 0.5, 0.2069], ["Ga", 0.1667, 0.8333, 0.2069], ["Ga", 0.0, 0.0, 0.2069], ["Ga", 0.1667, 0.3333, 0.2069], ["Ga", 0.3333, 0.6667, 0.2069], ["Ga", 0.3333, 0.1667, 0.2069], ["Ga", 0.5, 0.5, 0.2069], ["Ga", 0.6667, 0.8333, 0.2069], ["Ga", 0.5, 0.0, 0.2069], ["Ga", 0.6667, 0.3333, 0.2069], ["Ga", 0.8333, 0.6667, 0.2069], ["Ga", 0.8333, 0.1667, 0.2069], ["N", 0.1667, 0.6667, 0.2196], ["N", 0.3333, 1.0, 0.2196], ["N", 0.1667, 0.1667, 0.2196], ["N", 0.3333, 0.5, 0.2196], ["N", 0.5, 0.8333, 0.2196], ["N", 0.5, 0.3333, 0.2196], ["N", 0.6667, 0.6667, 0.2196], ["N", 0.8333, 1.0, 0.2196], ["N", 0.6667, 0.1667, 0.2196], ["N", 0.8333, 0.5, 0.2196], ["N", 0.0, 0.8333, 0.2196], ["N", 1.0, 0.3333, 0.2196], ["H", 0.3333, 1.0, 0.24], ["H", 0.1667, 0.1667, 0.24], ["H", 0.3333, 0.5, 0.24], ["H", 0.5, 0.8333, 0.24], ["H", 0.6667, 0.6667, 0.24], ["H", 0.6667, 0.1667, 0.24], ["H", 0.8333, 0.5, 0.24], ["H", 0.0, 0.8333, 0.24], ["H", 1.0, 0.3333, 0.24], ["N", 0.7313, 0.0457, 0.7277], ["O", 0.6373, 0.1688, 0.8114], ["N", 0.4669, 0.8543, 0.659], ["O", 0.1688, 0.9402, 0.8022], ["Ca", 0.0584, 0.2898, 0.8719], ["O", 0.3221, 0.6055, 0.5974], ["O", 0.341, 0.8231, 0.9087], ["O", 0.5354, 0.1342, 0.7627], ["N", 0.0374, 0.0626, 0.6825], ["O", 0.6191, 0.8535, 0.7846], ["O", 0.013, 0.5125, 0.964], ["Ca", 0.0964, 0.144, 0.6381], ["Ca", 0.2841, 0.0362, 0.7636], ["O", 0.8699, 0.1981, 0.9073], ["Ca", 0.832, 0.7053, 0.721], ["N", 0.5164, 0.755, 0.7255], ["Ca", 0.0327, 0.3997, 0.9295], ["Ca", 0.8973, 0.1671, 0.6951], ["O", 0.9604, 0.2259, 0.8275], ["Ca", 0.3782, 0.9976, 0.9382], ["Si", 0.5742, 0.232, 0.7896], ["Ca", 0.9315, 0.5698, 0.6842], ["Si", 0.1696, 0.9763, 0.6067], ["O", 0.7413, 0.3385, 0.919], ["Ca", 0.0032, 0.6755, 0.9409], ["O", 0.746, 0.4619, 0.7183], ["O", 0.7891, 0.5274, 0.8364], ["O", 0.0112, 0.305, 0.6447], ["O", 0.7823, 0.8475, 0.7475], ["O", 0.277, 0.8164, 0.7508], ["O", 0.8529, 0.8939, 0.6408], ["O", 0.5825, 0.8192, 0.9119], ["Si", 0.4628, 0.5914, 0.7373], ["O", 0.0003, 0.5837, 0.9022], ["O", 0.7917, 0.6173, 0.9612], ["O", 0.9784, 0.3972, 0.6892], ["O", 0.4767, 0.4982, 0.7129], ["Ca", 0.8376, 0.3575, 0.8264], ["Ca", 0.2672, 0.6663, 0.7841], ["Si", 0.5004, 0.8904, 0.8972], ["Si", 0.8557, 0.8518, 0.6083], ["Ca", 0.2373, 0.1607, 0.8194], ["O", 0.6378, 0.3244, 0.5978], ["O", 0.9229, 0.3164, 0.7826], ["Ca", 0.7289, 0.088, 0.7745], ["N", 0.7554, 0.8419, 0.6935], ["N", 0.0668, 0.8702, 0.7384], ["O", 0.1091, 0.5861, 0.6514], ["O", 0.4817, 0.5752, 0.6376], ["Ca", 0.2914, 0.3263, 0.9411], ["Ca", 0.5388, 0.3714, 0.7432], ["O", 0.1188, 0.7593, 0.8398], ["Si", 0.6879, 0.7634, 0.7742], ["N", 0.8326, 0.6938, 0.6001], ["Si", 0.2773, 0.476, 0.8347], ["Si", 0.7344, 0.2176, 0.8995], ["Ca", 0.9874, 0.6596, 0.6243], ["Ca", 0.9521, 0.7138, 0.8099], ["Ca", 0.7118, 0.0151, 0.9382], ["Ca", 0.0681, 0.3604, 0.6019], ["Ca", 0.3112, 0.7778, 0.6246], ["Ca", 0.7858, 0.5001, 0.8825], ["O", 0.3576, 0.8538, 0.8133], ["O", 0.8454, 0.1731, 0.5975], ["O", 0.2116, 0.3844, 0.907], ["Ca", 0.5325, 0.0905, 0.8535], ["O", 0.1102, 0.2949, 0.9639], ["N", 0.4492, 0.5771, 0.8307], ["N", 0.1168, 0.2242, 0.7816], ["O", 0.497, 0.8742, 0.865], ["O", 0.1694, 0.4586, 0.809], ["Ca", 0.4957, 0.6747, 0.6773], ["O", 0.2125, 0.5242, 0.8594], ["O", 0.4885, 0.4935, 0.5912], ["N", 0.212, 0.9877, 0.6387], ["N", 0.641, 0.1455, 0.6519], ["O", 0.5497, 0.0188, 0.9646], ["Ca", 0.5311, 0.8067, 0.8268], ["Ca", 0.1879, 0.9513, 0.685], ["Ca", 0.8769, 0.4455, 0.7534], ["O", 0.2441, 0.3216, 0.8463], ["O", 0.3153, 0.0307, 0.8454], ["O", 0.7679, 0.7321, 0.797], ["Ca", 0.6519, 0.3015, 0.6843], ["O", 0.0403, 0.648, 0.774], ["Ca", 0.6628, 0.9793, 0.6241], ["O", 0.5833, 0.6048, 0.7606], ["Si", 0.2454, 0.8957, 0.8255], ["O", 0.5872, 0.5072, 0.9068], ["O", 0.4804, 0.5025, 0.9628], ["Ca", 0.0173, 0.0434, 0.7401], ["O", 0.1775, 0.8606, 0.9621], ["O", 0.9847, 0.5007, 0.5963], ["O", 0.3852, 0.1963, 0.9599], ["O", 0.2515, 0.3536, 0.617], ["O", 0.2354, 0.4672, 0.6781], ["N", 0.2922, 0.228, 0.7413], ["Si", 0.9013, 0.8988, 0.6741], ["Si", 0.6914, 0.8804, 0.7213], ["Ca", 0.6474, 0.5136, 0.6218], ["O", 0.6927, 0.3915, 0.7807], ["Ca", 0.1691, 0.5135, 0.7185], ["O", 0.0914, 0.2831, 0.7286], ["Ca", 0.4819, 0.9568, 0.7297], ["O", 0.7228, 0.8609, 0.5953], ["N", 0.3052, 0.5014, 0.7532], ["Ca", 0.6038, 0.5068, 0.813], ["Si", 0.2135, 0.3159, 0.7538], ["O", 0.7505, 0.2758, 0.8686], ["N", 0.4426, 0.0689, 0.6937], ["Si", 0.3835, 0.5077, 0.6119], ["O", 0.4828, 0.9649, 0.5979], ["Ca", 0.2627, 0.2899, 0.6987], ["Ca", 0.4109, 0.5183, 0.8835], ["Si", 0.107, 0.7488, 0.7467], ["Ca", 0.4649, 0.1371, 0.6195], ["N", 0.5797, 0.0668, 0.9039], ["Ca", 0.1851, 0.6946, 0.8765], ["O", 0.4452, 0.2506, 0.7993], ["O", 0.7366, 0.8697, 0.9651], ["Si", 0.5105, 0.0135, 0.6696], ["O", 0.9495, 0.7793, 0.6774], ["N", 0.019, 0.9868, 0.5977], ["O", 0.2965, 0.1156, 0.5916], ["O", 0.7786, 0.4734, 0.6511], ["Ca", 0.804, 0.3199, 0.6246], ["O", 0.0493, 0.6234, 0.7239], ["Ca", 0.6124, 0.398, 0.9425], ["Si", 0.0401, 0.2968, 0.7996], ["Ca", 0.6379, 0.6837, 0.9373], ["Si", 0.0907, 0.4411, 0.664], ["O", 0.1603, 0.8303, 0.5945]]}, "structure_after_r2scan": {"lattice_angstrom": [[9.567, 5.524, 0.0], [-9.567, 5.524, 0.0], [0.0, 0.0, 50.211]], "sites_fractional": [["Ga", 0.9889, 0.5035, 0.5594], ["Ga", 0.1646, 0.8308, 0.5569], ["Ga", 0.0002, 0.9989, 0.5589], ["Ga", 0.1769, 0.3321, 0.557], ["Ga", 0.3313, 0.66, 0.5583], ["Ga", 0.3299, 0.1604, 0.5566], ["Ga", 0.5038, 0.502, 0.5539], ["Ga", 0.6706, 0.8338, 0.5582], ["Ga", 0.4971, 0.9948, 0.5614], ["Ga", 0.6586, 0.3292, 0.5618], ["Ga", 0.8311, 0.6682, 0.562], ["Ga", 0.8323, 0.1657, 0.5623], ["N", 0.1653, 0.6631, 0.5465], ["N", 0.3345, 0.9951, 0.5452], ["N", 0.1646, 0.1632, 0.5449], ["N", 0.334, 0.5001, 0.5438], ["N", 0.4993, 0.829, 0.5473], ["N", 0.4959, 0.3288, 0.5455], ["N", 0.6713, 0.6704, 0.5448], ["N", 0.8359, 0.0043, 0.5462], ["N", 0.6649, 0.1646, 0.548], ["N", 0.8223, 0.4983, 0.5467], ["N", 0.9976, 0.8304, 0.5456], ["N", 0.0041, 0.3364, 0.5487], ["Ga", 0.1662, 0.6659, 0.5073], ["Ga", 0.3343, 0.999, 0.5069], ["Ga", 0.1658, 0.1657, 0.5065], ["Ga", 0.3328, 0.5001, 0.5058], ["Ga", 0.5003, 0.8335, 0.5078], ["Ga", 0.5004, 0.3318, 0.5069], ["Ga", 0.6694, 0.6688, 0.5067], ["Ga", 0.8343, 0.0018, 0.5076], ["Ga", 0.6665, 0.1666, 0.5087], ["Ga", 0.8306, 0.5002, 0.508], ["Ga", 0.9985, 0.8324, 0.5073], ["Ga", 0.9997, 0.3333, 0.5084], ["N", 0.0, 0.5, 0.4943], ["N", 0.1667, 0.8333, 0.4943], ["N", 0.0, 0.0, 0.4943], ["N", 0.1667, 0.3333, 0.4943], ["N", 0.3333, 0.6667, 0.4943], ["N", 0.3333, 0.1667, 0.4943], ["N", 0.5, 0.5, 0.4943], ["N", 0.6667, 0.8333, 0.4943], ["N", 0.5, 0.0, 0.4943], ["N", 0.6667, 0.3333, 0.4943], ["N", 0.8333, 0.6667, 0.4943], ["N", 0.8333, 0.1667, 0.4943], ["Ga", 0.0, 0.5, 0.4553], ["Ga", 0.1667, 0.8333, 0.4553], ["Ga", 0.0, 0.0, 0.4553], ["Ga", 0.1667, 0.3333, 0.4553], ["Ga", 0.3333, 0.6667, 0.4553], ["Ga", 0.3333, 0.1667, 0.4553], ["Ga", 0.5, 0.5, 0.4553], ["Ga", 0.6667, 0.8333, 0.4553], ["Ga", 0.5, 0.0, 0.4553], ["Ga", 0.6667, 0.3333, 0.4553], ["Ga", 0.8333, 0.6667, 0.4553], ["Ga", 0.8333, 0.1667, 0.4553], ["N", 0.1667, 0.6667, 0.4426], ["N", 0.3333, 1.0, 0.4426], ["N", 0.1667, 0.1667, 0.4426], ["N", 0.3333, 0.5, 0.4426], ["N", 0.5, 0.8333, 0.4426], ["N", 0.5, 0.3333, 0.4426], ["N", 0.6667, 0.6667, 0.4426], ["N", 0.8333, 1.0, 0.4426], ["N", 0.6667, 0.1667, 0.4426], ["N", 0.8333, 0.5, 0.4426], ["N", 0.0, 0.8333, 0.4426], ["N", 1.0, 0.3333, 0.4426], ["Ga", 0.1667, 0.6667, 0.4036], ["Ga", 0.3333, 1.0, 0.4036], ["Ga", 0.1667, 0.1667, 0.4036], ["Ga", 0.3333, 0.5, 0.4036], ["Ga", 0.5, 0.8333, 0.4036], ["Ga", 0.5, 0.3333, 0.4036], ["Ga", 0.6667, 0.6667, 0.4036], ["Ga", 0.8333, 1.0, 0.4036], ["Ga", 0.6667, 0.1667, 0.4036], ["Ga", 0.8333, 0.5, 0.4036], ["Ga", 0.0, 0.8333, 0.4036], ["Ga", 1.0, 0.3333, 0.4036], ["N", 0.0, 0.5, 0.3909], ["N", 0.1667, 0.8333, 0.3909], ["N", 0.0, 0.0, 0.3909], ["N", 0.1667, 0.3333, 0.3909], ["N", 0.3333, 0.6667, 0.3909], ["N", 0.3333, 0.1667, 0.3909], ["N", 0.5, 0.5, 0.3909], ["N", 0.6667, 0.8333, 0.3909], ["N", 0.5, 0.0, 0.3909], ["N", 0.6667, 0.3333, 0.3909], ["N", 0.8333, 0.6667, 0.3909], ["N", 0.8333, 0.1667, 0.3909], ["Ga", 0.0, 0.5, 0.3519], ["Ga", 0.1667, 0.8333, 0.3519], ["Ga", 0.0, 0.0, 0.3519], ["Ga", 0.1667, 0.3333, 0.3519], ["Ga", 0.3333, 0.6667, 0.3519], ["Ga", 0.3333, 0.1667, 0.3519], ["Ga", 0.5, 0.5, 0.3519], ["Ga", 0.6667, 0.8333, 0.3519], ["Ga", 0.5, 0.0, 0.3519], ["Ga", 0.6667, 0.3333, 0.3519], ["Ga", 0.8333, 0.6667, 0.3519], ["Ga", 0.8333, 0.1667, 0.3519], ["N", 0.1667, 0.6667, 0.3391], ["N", 0.3333, 1.0, 0.3391], ["N", 0.1667, 0.1667, 0.3391], ["N", 0.3333, 0.5, 0.3391], ["N", 0.5, 0.8333, 0.3391], ["N", 0.5, 0.3333, 0.3391], ["N", 0.6667, 0.6667, 0.3391], ["N", 0.8333, 1.0, 0.3391], ["N", 0.6667, 0.1667, 0.3391], ["N", 0.8333, 0.5, 0.3391], ["N", 0.0, 0.8333, 0.3391], ["N", 1.0, 0.3333, 0.3391], ["H", 0.3333, 1.0, 0.3188], ["H", 0.1667, 0.1667, 0.3188], ["H", 0.3333, 0.5, 0.3188], ["H", 0.5, 0.8333, 0.3188], ["H", 0.6667, 0.6667, 0.3188], ["H", 0.6667, 0.1667, 0.3188], ["H", 0.8333, 0.5, 0.3188], ["H", 0.0, 0.8333, 0.3188], ["H", 1.0, 0.3333, 0.3188], ["Ga", 0.0023, 0.5037, 0.9985], ["Ga", 0.1689, 0.8397, 0.9973], ["Ga", 0.0016, 0.0012, 0.0038], ["Ga", 0.1552, 0.3268, 0.9981], ["Ga", 0.332, 0.6666, 0.0058], ["Ga", 0.3407, 0.1678, 0.9956], ["Ga", 0.4958, 0.5032, 0.9979], ["Ga", 0.6721, 0.8351, 0.998], ["Ga", 0.5025, 1.0, 0.9986], ["Ga", 0.6693, 0.3372, 0.0072], ["Ga", 0.8216, 0.6603, 0.9958], ["Ga", 0.8387, 0.1722, 0.006], ["N", 0.1677, 0.6726, 0.0127], ["N", 0.3377, 0.0037, 0.0119], ["N", 0.1723, 0.1664, 0.0118], ["N", 0.325, 0.4948, 0.0124], ["N", 0.5035, 0.8329, 0.0124], ["N", 0.5005, 0.3366, 0.0122], ["N", 0.6631, 0.666, 0.0124], ["N", 0.8363, 0.0044, 0.0137], ["N", 0.669, 0.1685, 0.0137], ["N", 0.8365, 0.5044, 0.013], ["N", 0.9933, 0.829, 0.0112], ["N", 0.0005, 0.3394, 0.0142], ["Ga", 0.1657, 0.6681, 0.0517], ["Ga", 0.3333, 0.0008, 0.0505], ["Ga", 0.1691, 0.1675, 0.0511], ["Ga", 0.3325, 0.498, 0.0516], ["Ga", 0.502, 0.8345, 0.0517], ["Ga", 0.4973, 0.3335, 0.0516], ["Ga", 0.6666, 0.6662, 0.0506], ["Ga", 0.8331, 0.9989, 0.0528], ["Ga", 0.6656, 0.1655, 0.053], ["Ga", 0.836, 0.5032, 0.0518], ["Ga", 0.9987, 0.8309, 0.0508], ["Ga", 0.002, 0.336, 0.0524], ["N", 0.0, 0.5, 0.0645], ["N", 0.1667, 0.8333, 0.0645], ["N", 0.0, 0.0, 0.0645], ["N", 0.1667, 0.3333, 0.0645], ["N", 0.3333, 0.6667, 0.0645], ["N", 0.3333, 0.1667, 0.0645], ["N", 0.5, 0.5, 0.0645], ["N", 0.6667, 0.8333, 0.0645], ["N", 0.5, 0.0, 0.0645], ["N", 0.6667, 0.3333, 0.0645], ["N", 0.8333, 0.6667, 0.0645], ["N", 0.8333, 0.1667, 0.0645], ["Ga", 0.0, 0.5, 0.1034], ["Ga", 0.1667, 0.8333, 0.1034], ["Ga", 0.0, 0.0, 0.1034], ["Ga", 0.1667, 0.3333, 0.1034], ["Ga", 0.3333, 0.6667, 0.1034], ["Ga", 0.3333, 0.1667, 0.1034], ["Ga", 0.5, 0.5, 0.1034], ["Ga", 0.6667, 0.8333, 0.1034], ["Ga", 0.5, 0.0, 0.1034], ["Ga", 0.6667, 0.3333, 0.1034], ["Ga", 0.8333, 0.6667, 0.1034], ["Ga", 0.8333, 0.1667, 0.1034], ["N", 0.1667, 0.6667, 0.1162], ["N", 0.3333, 1.0, 0.1162], ["N", 0.1667, 0.1667, 0.1162], ["N", 0.3333, 0.5, 0.1162], ["N", 0.5, 0.8333, 0.1162], ["N", 0.5, 0.3333, 0.1162], ["N", 0.6667, 0.6667, 0.1162], ["N", 0.8333, 1.0, 0.1162], ["N", 0.6667, 0.1667, 0.1162], ["N", 0.8333, 0.5, 0.1162], ["N", 0.0, 0.8333, 0.1162], ["N", 1.0, 0.3333, 0.1162], ["Ga", 0.1667, 0.6667, 0.1552], ["Ga", 0.3333, 1.0, 0.1552], ["Ga", 0.1667, 0.1667, 0.1552], ["Ga", 0.3333, 0.5, 0.1552], ["Ga", 0.5, 0.8333, 0.1552], ["Ga", 0.5, 0.3333, 0.1552], ["Ga", 0.6667, 0.6667, 0.1552], ["Ga", 0.8333, 1.0, 0.1552], ["Ga", 0.6667, 0.1667, 0.1552], ["Ga", 0.8333, 0.5, 0.1552], ["Ga", 0.0, 0.8333, 0.1552], ["Ga", 1.0, 0.3333, 0.1552], ["N", 0.0, 0.5, 0.1679], ["N", 0.1667, 0.8333, 0.1679], ["N", 0.0, 0.0, 0.1679], ["N", 0.1667, 0.3333, 0.1679], ["N", 0.3333, 0.6667, 0.1679], ["N", 0.3333, 0.1667, 0.1679], ["N", 0.5, 0.5, 0.1679], ["N", 0.6667, 0.8333, 0.1679], ["N", 0.5, 0.0, 0.1679], ["N", 0.6667, 0.3333, 0.1679], ["N", 0.8333, 0.6667, 0.1679], ["N", 0.8333, 0.1667, 0.1679], ["Ga", 0.0, 0.5, 0.2069], ["Ga", 0.1667, 0.8333, 0.2069], ["Ga", 0.0, 0.0, 0.2069], ["Ga", 0.1667, 0.3333, 0.2069], ["Ga", 0.3333, 0.6667, 0.2069], ["Ga", 0.3333, 0.1667, 0.2069], ["Ga", 0.5, 0.5, 0.2069], ["Ga", 0.6667, 0.8333, 0.2069], ["Ga", 0.5, 0.0, 0.2069], ["Ga", 0.6667, 0.3333, 0.2069], ["Ga", 0.8333, 0.6667, 0.2069], ["Ga", 0.8333, 0.1667, 0.2069], ["N", 0.1667, 0.6667, 0.2196], ["N", 0.3333, 1.0, 0.2196], ["N", 0.1667, 0.1667, 0.2196], ["N", 0.3333, 0.5, 0.2196], ["N", 0.5, 0.8333, 0.2196], ["N", 0.5, 0.3333, 0.2196], ["N", 0.6667, 0.6667, 0.2196], ["N", 0.8333, 1.0, 0.2196], ["N", 0.6667, 0.1667, 0.2196], ["N", 0.8333, 0.5, 0.2196], ["N", 0.0, 0.8333, 0.2196], ["N", 1.0, 0.3333, 0.2196], ["H", 0.3333, 1.0, 0.24], ["H", 0.1667, 0.1667, 0.24], ["H", 0.3333, 0.5, 0.24], ["H", 0.5, 0.8333, 0.24], ["H", 0.6667, 0.6667, 0.24], ["H", 0.6667, 0.1667, 0.24], ["H", 0.8333, 0.5, 0.24], ["H", 0.0, 0.8333, 0.24], ["H", 1.0, 0.3333, 0.24], ["N", 0.7065, 0.0349, 0.726], ["O", 0.6053, 0.1539, 0.8109], ["N", 0.4654, 0.8462, 0.656], ["O", 0.1419, 0.9283, 0.8021], ["Ca", 0.0346, 0.2791, 0.8704], ["O", 0.3156, 0.6147, 0.5962], ["O", 0.3195, 0.8133, 0.9106], ["O", 0.5057, 0.1206, 0.7617], ["N", 0.0085, 0.0511, 0.6827], ["O", 0.5914, 0.8437, 0.7841], ["O", 0.0119, 0.51, 0.9635], ["Ca", 0.0635, 0.1195, 0.6383], ["Ca", 0.2502, 0.0327, 0.7628], ["O", 0.8499, 0.1887, 0.906], ["Ca", 0.809, 0.6948, 0.7219], ["N", 0.4896, 0.7452, 0.724], ["Ca", 0.0145, 0.3946, 0.9271], ["Ca", 0.8672, 0.1662, 0.693], ["O", 0.937, 0.218, 0.827], ["Ca", 0.3708, 0.9967, 0.9382], ["Si", 0.5425, 0.2163, 0.7889], ["Ca", 0.8885, 0.5506, 0.6847], ["Si", 0.1615, 0.976, 0.6064], ["O", 0.722, 0.3268, 0.9189], ["Ca", 0.9999, 0.6729, 0.94], ["O", 0.7102, 0.4424, 0.7181], ["O", 0.7625, 0.5166, 0.8364], ["O", 0.044, 0.3103, 0.6471], ["O", 0.7546, 0.8379, 0.7468], ["O", 0.2431, 0.7927, 0.7488], ["O", 0.8371, 0.8882, 0.64], ["O", 0.5628, 0.8097, 0.9119], ["Si", 0.4361, 0.583, 0.7364], ["O", 0.9838, 0.5703, 0.902], ["O", 0.786, 0.6126, 0.9609], ["O", 0.966, 0.4023, 0.6869], ["O", 0.4532, 0.4894, 0.7124], ["Ca", 0.8066, 0.3444, 0.8249], ["Ca", 0.2398, 0.6569, 0.7841], ["Si", 0.4758, 0.8775, 0.8977], ["Si", 0.8443, 0.8477, 0.6075], ["Ca", 0.2072, 0.1494, 0.8184], ["O", 0.6216, 0.3191, 0.598], ["O", 0.8968, 0.3085, 0.7824], ["Ca", 0.7062, 0.0782, 0.773], ["N", 0.7292, 0.8232, 0.6929], ["N", 0.0422, 0.8666, 0.7382], ["O", 0.0952, 0.5746, 0.6465], ["O", 0.4067, 0.5032, 0.6362], ["Ca", 0.276, 0.3203, 0.9404], ["Ca", 0.5062, 0.3634, 0.7439], ["O", 0.0939, 0.7544, 0.8411], ["Si", 0.661, 0.7542, 0.7736], ["N", 0.8199, 0.6891, 0.5998], ["Si", 0.2538, 0.4665, 0.8339], ["Si", 0.7127, 0.2069, 0.8988], ["Ca", 0.9819, 0.6717, 0.6246], ["Ca", 0.9269, 0.7079, 0.8105], ["Ca", 0.6995, 0.008, 0.9365], ["Ca", 0.0542, 0.3845, 0.6062], ["Ca", 0.3044, 0.7782, 0.6235], ["Ca", 0.7675, 0.4909, 0.8815], ["O", 0.33, 0.8423, 0.8137], ["O", 0.8444, 0.1827, 0.5989], ["O", 0.1913, 0.3728, 0.9067], ["Ca", 0.506, 0.0755, 0.8532], ["O", 0.0921, 0.2739, 0.9649], ["N", 0.4254, 0.568, 0.8301], ["N", 0.0889, 0.2144, 0.7802], ["O", 0.4599, 0.8531, 0.8657], ["O", 0.1463, 0.4487, 0.8083], ["Ca", 0.4718, 0.6583, 0.6764], ["O", 0.1871, 0.5119, 0.8588], ["O", 0.4999, 0.526, 0.5895], ["N", 0.1964, 0.9838, 0.6387], ["N", 0.6438, 0.139, 0.6548], ["O", 0.5446, 0.0185, 0.9643], ["Ca", 0.5048, 0.7965, 0.8266], ["Ca", 0.1671, 0.9445, 0.6856], ["Ca", 0.8449, 0.435, 0.7536], ["O", 0.2222, 0.3123, 0.8458], ["O", 0.2932, 0.0257, 0.8448], ["O", 0.7418, 0.7224, 0.7963], ["Ca", 0.6045, 0.2824, 0.6852], ["O", 0.0092, 0.6404, 0.7741], ["Ca", 0.6595, 0.979, 0.6242], ["O", 0.5564, 0.5963, 0.7599], ["Si", 0.2197, 0.8874, 0.8256], ["O", 0.5691, 0.4977, 0.9065], ["O", 0.4695, 0.4995, 0.9626], ["Ca", 0.9864, 0.0378, 0.7364], ["O", 0.1692, 0.8596, 0.9622], ["O", 0.9624, 0.5073, 0.5954], ["O", 0.3773, 0.1949, 0.96], ["O", 0.228, 0.3499, 0.5946], ["O", 0.2322, 0.4974, 0.6816], ["N", 0.2602, 0.2198, 0.7388], ["Si", 0.8772, 0.8862, 0.6743], ["Si", 0.665, 0.8686, 0.7201], ["Ca", 0.628, 0.5079, 0.6216], ["O", 0.6626, 0.3774, 0.7811], ["Ca", 0.1459, 0.5241, 0.7204], ["O", 0.0635, 0.2845, 0.7275], ["Ca", 0.4535, 0.9428, 0.7298], ["O", 0.7149, 0.8618, 0.5945], ["N", 0.2793, 0.4937, 0.7524], ["Ca", 0.5791, 0.4976, 0.8122], ["Si", 0.1836, 0.3083, 0.7523], ["O", 0.7248, 0.2652, 0.8682], ["N", 0.4172, 0.042, 0.6913], ["Si", 0.363, 0.4994, 0.6056], ["O", 0.4802, 0.9695, 0.5978], ["Ca", 0.2326, 0.2944, 0.6978], ["Ca", 0.3874, 0.499, 0.8814], ["Si", 0.075, 0.7402, 0.7467], ["Ca", 0.4523, 0.1287, 0.6212], ["N", 0.5597, 0.0549, 0.9036], ["Ca", 0.1711, 0.6878, 0.8758], ["O", 0.4111, 0.2346, 0.797], ["O", 0.728, 0.8649, 0.9642], ["Si", 0.5051, 0.9987, 0.6696], ["O", 0.929, 0.7683, 0.6758], ["N", 0.0091, 0.9808, 0.597], ["O", 0.2918, 0.1147, 0.592], ["O", 0.7329, 0.4522, 0.6526], ["Ca", 0.7821, 0.3195, 0.6262], ["O", 0.0034, 0.6137, 0.724], ["Ca", 0.5998, 0.3931, 0.9418], ["Si", 0.0154, 0.2879, 0.7989], ["Ca", 0.6238, 0.6771, 0.9358], ["Si", 0.0905, 0.4503, 0.6648], ["O", 0.1551, 0.8312, 0.5942]]}, "definitions": "The barrier for holes is the channel's valence edge less the insulator's, and that for electrons is the insulator's conduction edge less the channel's. By our own rule, the glass's valence edge passes over one filled level for every 20 anions, which in oxides usually puts it 0.2 to 0.7 eV under the highest, and with nitrogen can put it further. Its conduction edge passes over up to as many empty levels that are spread over fewer than ten atoms.", "run_times": ["r²SCAN and HSE06 on the channel's crystal (4 atoms): 11 s on 16 vCPUs (Intel Xeon).", "melt, quench and vibrations of the glass with PET-MAD, 6 runs (116 atoms): 1,782 to 2,125 s each on 4 vCPUs (AMD EPYC).", "r²SCAN relaxation of the glass in the DFT code, 6 runs (116 atoms): 128 to 1,029 s each on 16 vCPUs (AMD EPYC, Intel Xeon).", "levels of the glass in the DFT code, once with HSE06 and twice with dielectric-dependent PBE0, 6 runs (116 atoms): 261 to 667 s each on 16 vCPUs (AMD EPYC, Intel Xeon).", "melt and quench of the insulator on the channel with PET-MAD, 10 runs (300 atoms): 845 to 1,968 s each on 16 vCPUs (AMD EPYC, Intel Xeon).", "r²SCAN relaxation of the stack in the DFT code, 10 runs (390 atoms): 412 to 1,618 s each on 16 vCPUs (AMD EPYC, Intel Xeon)."]}